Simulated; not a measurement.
{"title": "Sb₂(g) → Sb₂*, on Ge(001)-2×1", "sort": "adsorption of a growth species", "process": "epitaxy on Ge from the vapour, or its doping, pretreatment or contamination", "equation": "Sb₂(g) → Sb₂*", "surface": "Ge(001)-2×1: rows of dimers, eight to a cell. It is clean. In the equation, * marks a group on the surface.", "molecules": ["diantimony"], "series": [{"series": "adsorption of a growth species, as the reaction changes (crystal: Ge; face: (001)-2×1; cover: none)", "what_changes": "the reaction", "here": "Sb₂(g) → Sb₂*"}, {"series": "adsorption of a growth species, as the crystal changes (reaction: Sb₂(g) → Sb₂*; face: (001)-2×1; cover: none)", "what_changes": "the crystal", "here": "Ge"}], "method": {"slab": "The slab has 7 atomic layers, and was built at the bulk's r²SCAN+rVV10 lattice constants. Its lowest two layers are held, as is the underside's ending of H. The top's reconstruction and cover were chosen, and weren't tested against others. For this record DFT relaxed all but the 64 held atoms of the slab's 144 (Ge₁₁₂H₃₂), in a periodic cell of 16.00 by 16.00 Å at 90° (2.56 nm²) that is 25 Å high.", "dft": "Plane-wave PAW DFT in our DFT code, with a cutoff of 510 eV (around which the plane waves fade out), the single k-point (0.25, 0.25), Gaussian smearing of 0.02 eV and a dipole correction. Each gas is one molecule in a box, at the same cutoff. Structures were converged on r²SCAN+rVV10's own forces, to 0.03 eV/Å unless a doubt says otherwise, by our optimiser, in which a learned potential only chooses the next point. Each energy is then a single point with a search for lower electronic states, magnetic ones included. The values in HSE06-D3(BJ), rev-vdW-DF2 and RPBE are such single points on r²SCAN+rVV10's structures, and not those methods' own minima or saddles. RPBE has no dispersion term, so can put a state that dispersion binds, as it does a large adsorbed molecule, far too high.", "search": "Where a state's sites or forms were searched, that was done with the potential PET-MAD (PET-MAD-S 1.6, learned from r²SCAN without spin), with D3(BJ) added. DFT relaxed the lowest few, and its lowest is given, passing over any that were seen to have split or swapped atoms. A lower form may exist."}, "known_errors": ["This sort of step hasn't been checked against measurements. Where 17 of our saddles' energies from the gas were set against experiments, mostly for small molecules on silicon and metals, r²SCAN+rVV10 was off by 0.38 eV on average (70% of their mean size), and too low in 16. On the same structures the error was 0.30 eV (55%) in rev-vdW-DF2, 0.28 eV (51%) in RPBE.", "On our structures, mostly of non-metals, VASP's single points repeated 133 of r²SCAN+rVV10's barriers to 0.008 eV on average (1% of their mean size), and 159 reaction energies to 0.012 eV (1%). A finer k-mesh moved such values by under 0.01 eV on average (under 1%), and by 0.17 eV at most.", "Energies are electronic ones, extrapolated to no smearing, with no zero-point, thermal or entropy terms and no spin–orbit coupling. They hold for this slab and coverage, and the slab's size wasn't varied for this case."], "values": [{"quantity": "adsorption energy", "definition": "The energy with the molecule in the lowest place that was found, less that of the surface and the molecule apart, so it's negative where it binds. No path from the gas was calculated.", "eV": {"r²SCAN+rVV10": -3.69, "HSE06-D3(BJ)": -3.86, "rev-vdW-DF2": -2.98, "RPBE": -2.29}, "agreement": "The slab's 3 methods with dispersion agree on the sign, and span 0.88 eV, or 24% of r²SCAN+rVV10's value. RPBE, without dispersion, has the same sign as r²SCAN+rVV10."}], "states": {"about": "All of these are r²SCAN+rVV10's, unless a key names another method. An atom's number is its place in the cell, and a bonded neighbour is any atom within about 1.3 times the sum of the covalent radii, which at a saddle can be a mere contact. Bader's charges are left out where their basins were doubtful, and on a slab with covalent bonds between like atoms, where their signs can mislead. Löwdin's are on another scale, and are too positive by the electrons that their orbitals miss, as their mean shows. A slab's gap and edges are those of the whole thin slab at its k-points, surface states and underside included, so they aren't the material's own. Those points omit Γ, so they can overstate even the slab's gap, and serve only to compare states. Where a molecule has no bound empty level, its LUMO is a state of its box. The dipole is the whole cell's, and is positive where its positive end is on top.", "each": [{"state": "the surface", "formula": "Ge₁₁₂H₃₂", "forms_relaxed_by_dft": 2, "loewdin_charges_e": {"mean of all atoms": 0.03}, "gap_eV": {"r²SCAN+rVV10": 0.72, "HSE06-D3(BJ)": 1.07}, "band_edges_from_the_vacuum_eV": {"r²SCAN+rVV10": {"highest_filled": -5.14, "lowest_empty": -4.41}, "HSE06-D3(BJ)": {"highest_filled": -5.23, "lowest_empty": -4.15}}, "dipole_e_Å": -0.1}, {"state": "Sb₂ in the gas", "formula": "Sb₂", "bonded_neighbours_Å": {"Sb1": "Sb2 2.48", "Sb2": "Sb1 2.48"}, "loewdin_charges_e": {"Sb1": 0.05, "Sb2": 0.05, "mean of all atoms": 0.05}, "homo_lumo_gap_eV": {"r²SCAN+rVV10": 2.58, "HSE06-D3(BJ)": 3.0}}, {"state": "Sb₂ on the surface", "formula": "Ge₁₁₂Sb₂H₃₂", "forms_relaxed_by_dft": 8, "bonded_neighbours_Å": {"Sb145": "Ge11 2.68, Ge12 2.71, Sb146 2.86", "Sb146": "Ge16 2.68, Ge15 2.71, Sb145 2.86"}, "loewdin_charges_e": {"Sb145": 0.14, "Sb146": 0.14, "mean of all atoms": 0.03}, "gap_eV": {"r²SCAN+rVV10": 0.67, "HSE06-D3(BJ)": 1.0}, "band_edges_from_the_vacuum_eV": {"r²SCAN+rVV10": {"highest_filled": -5.02, "lowest_empty": -4.36}, "HSE06-D3(BJ)": {"highest_filled": -5.12, "lowest_empty": -4.12}}, "dipole_e_Å": -0.05, "positions_Å": "Ge11 8.80 8.07 15.22; Ge12 11.29 8.02 15.22; Ge15 8.71 11.98 15.23; Ge16 11.20 11.93 15.22; Sb145 10.02 8.57 17.55; Sb146 9.98 11.43 17.55"}]}, "run_times": ["relaxations with the learned potential PET-MAD and D3(BJ) (146 atoms): 529 s on 8 vCPUs (AMD EPYC).", "r²SCAN+rVV10 relaxation in our DFT code, with the learned potential PET-MAD choosing the steps, 10 runs (144 to 146 atoms): 103 to 563 s each on 16 vCPUs (AMD EPYC, Intel Xeon).", "r²SCAN+rVV10 single point in our DFT code, with a search for lower electronic states, 10 runs (144 to 146 atoms): 188 to 1,121 s each on 16 vCPUs (AMD EPYC, Intel Xeon).", "rev-vdW-DF2 single point in our DFT code, with a search for lower electronic states, 2 runs (144 to 146 atoms): 129 to 174 s each on 16 vCPUs (AMD EPYC).", "RPBE single point in our DFT code, with a search for lower electronic states, 2 runs (144 to 146 atoms): 130 to 182 s each on 16 vCPUs (AMD EPYC, Intel Xeon).", "HSE06-D3(BJ) single point in our DFT code, with a search for lower electronic states (144 atoms): 38 s on one H200.", "r²SCAN+rVV10 relaxation of a molecule in our DFT code, with the learned potential PET-MAD choosing the steps (2 atoms): 13 s on 8 vCPUs (AMD EPYC).", "r²SCAN+rVV10 single point of a molecule in our DFT code, with a search for lower electronic states (2 atoms): 21 s on 8 vCPUs (AMD EPYC).", "rev-vdW-DF2 single point of a molecule in our DFT code, with a search for lower electronic states (2 atoms): 13 s on 8 vCPUs (AMD EPYC).", "RPBE single point of a molecule in our DFT code, with a search for lower electronic states (2 atoms): 8 s on 8 vCPUs (AMD EPYC).", "HSE06-D3(BJ) single point of a molecule in our DFT code, with a search for lower electronic states (2 atoms): 14 s on 8 vCPUs (AMD EPYC).", "ωB97M-V single point of a molecule in our DFT code, with a search for lower electronic states (2 atoms): 98 s on 8 vCPUs (AMD EPYC).", "HSE06-D3(BJ) single point in our DFT code, with a search for lower electronic states (146 atoms): 37 s on one H100."]}